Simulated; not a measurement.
{"formula": "Hg3S2ICl", "space_group": "C2/m", "property": "electric field gradients and quadrupole couplings", "method": {"name": "r²SCAN+rVV10", "program": "dft", "known_error": "These runs use's own PAW data, which differ from the ground state's."}, "notes": ["The gradients are for atoms at rest. Vzz is the tensor's principal value of largest size. A coupling is the size of eQVzz/h, for the isotope's tabulated quadrupole moment Q (Stone, IAEA, INDC(NDS)-0833, 2021). A site's number counts its element's sites in the structure's order.", "Spin–orbit coupling is left out, which can move the gradients at and beside Hg and I. In our tests it moved some heavy elements' by next to nothing, and Bi's in Bi₂Se₃ by over half.", "The remaining notes are on the crystal's structure and ground state.", "The gap in r²SCAN+rVV10 is typically 20 to 30% too narrow, by our tests.", "With spin–orbit coupling a gap in r²SCAN+rVV10 is usually too narrow, so it needn't be nearer the real one than the gap without."], "caution": "Some of these results are doubtful; see the notes after them.", "values": {"sites": {"Hg1": {"Vzz_1e21_V_per_m2": -54.9, "asymmetry": 0.27, "Vzz_axis": "towards a neighbouring S", "isotope": "201Hg", "quadrupole_coupling_size_MHz": 514, "highest_NQR_line_MHz": 260}, "Hg2": {"Vzz_1e21_V_per_m2": -56.2, "asymmetry": 0.09, "Vzz_axis": "towards a neighbouring S", "isotope": "201Hg", "quadrupole_coupling_size_MHz": 526, "highest_NQR_line_MHz": 263}, "Hg3": {"Vzz_1e21_V_per_m2": -52.2, "asymmetry": 0.4, "Vzz_axis": "along b (towards a neighbouring S)", "isotope": "201Hg", "quadrupole_coupling_size_MHz": 488, "highest_NQR_line_MHz": 251}, "Hg4": {"Vzz_1e21_V_per_m2": -47.3, "asymmetry": 0.32, "Vzz_axis": "along b (towards a neighbouring S)", "isotope": "201Hg", "quadrupole_coupling_size_MHz": 443, "highest_NQR_line_MHz": 225}, "Hg5": {"Vzz_1e21_V_per_m2": -49.7, "asymmetry": 0.3, "Vzz_axis": "along a (towards a neighbouring S)", "isotope": "201Hg", "quadrupole_coupling_size_MHz": 465, "highest_NQR_line_MHz": 236}, "S1": {"Vzz_1e21_V_per_m2": -7.7, "asymmetry": 0.17, "isotope": "33S", "quadrupole_coupling_size_MHz": 12.9, "highest_NQR_line_MHz": 6.49}, "S2": {"Vzz_1e21_V_per_m2": -6.06, "asymmetry": 0.31, "isotope": "33S", "quadrupole_coupling_size_MHz": 10.2, "highest_NQR_line_MHz": 5.17}, "I1": {"Vzz_1e21_V_per_m2": 19.4, "asymmetry": 0.34, "isotope": "127I", "quadrupole_coupling_size_MHz": 323, "highest_NQR_line_MHz": 94.8}, "I2": {"Vzz_1e21_V_per_m2": -10.2, "asymmetry": 0.84, "isotope": "127I", "quadrupole_coupling_size_MHz": 169, "highest_NQR_line_MHz": 45.9}, "Cl1": {"Vzz_1e21_V_per_m2": -2.66, "asymmetry": 0.98, "isotope": "35Cl", "quadrupole_coupling_size_MHz": 5.25, "highest_NQR_line_MHz": 3.01}, "Cl2": {"Vzz_1e21_V_per_m2": 8.15, "asymmetry": 0.97, "isotope": "35Cl", "quadrupole_coupling_size_MHz": 16.1, "highest_NQR_line_MHz": 9.22}}}, "structure": {"cell": {"a": 18.52, "b": 8.884, "c": 13.189, "beta": 133.38}, "sites": [["Hg", "4e", 0.25, 0.25, 0], ["Hg", "4g", 0, 0.2157, 0], ["Hg", "4i", 0.0935, 0, 0.7157], ["Hg", "4i", 0.3846, 0, 0.7247], ["Hg", "8j", 0.2318, 0.2846, 0.7091], ["S", "8j", 0.1195, 0.2266, 0.2519], ["S", "8j", 0.1214, 0.2697, 0.7486], ["I", "4i", 0.1317, 0, 0.5023], ["I", "4i", 0.378, 0, 0.9988], ["Cl", "4i", 0.1325, 0, 0.0062], ["Cl", "4i", 0.3726, 0, 0.5024]], "relaxed_in": "r²SCAN+rVV10", "starting_structure": "a measured one from the Crystallography Open Database"}, "ground_state": {"method": "r²SCAN+rVV10", "program": "dft", "energy_above_hull_meV_per_atom": 17, "magnetic_order": "none"}, "notes_on_the_results": {"notes": ["We haven't compared a gradient at Hg1, Hg2, Hg3, Hg4 and Hg5 with measurement, so the known error doesn't cover it.", "Where the asymmetry is near 1, Vzz's sign and axis say little.", "The remaining notes are on the crystal's structure and ground state.", "Its cell's a ends 10% longer than in the measured structure from which it began, which is beyond the usual error.", "The ground state's band edges weren't searched for again with spin–orbit coupling, so its gap with that may be too wide."]}, "run_times": {"this_property": ["r²SCAN+rVV10 single point with electric field gradients (28 atoms, 48 k-points): 2.0 min on 4 vCPUs (Intel Xeon)."]}}